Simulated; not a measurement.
{"formula": "RaGe6N8", "space_group": "Imm2", "property": "relaxed structure and formation energy", "method": {"name": "r²SCAN", "program": "dft", "known_error": "On compounds other than oxides and halides in our tests, it missed measured formation enthalpies by 0.06 eV per atom and volumes by 1.6% on average."}, "notes": ["A learned potential took the relaxation's first steps, and DFT finished it. No distortion of lower symmetry was looked for, except any that an order of spins or orbitals brings, so the crystal may be unstable against one.", "The values with spin–orbit coupling rest on a further run, with no atom moved. All the others leave it out.", "The hull is built from a list of measured and predicted phases of these elements, in the same method. Most of those were relaxed by a learned potential and then loosely by DFT, which in a few left the potential's cell as it was.", "A label such as Ge1 counts that element's sites, in the structure's order.", "The formation energy is relative to bcc Ra, diamond Ge and N₂ molecules.", "Our list of phases has no other structure of this formula, so none was compared.", "Nearly all the compounds of Ra from which the hull is built are copies of like elements' compounds, so a missing competing phase is likelier than usual.", "Radium has no stable isotope, so this crystal is radioactive.", "The gap in r²SCAN is typically 20 to 30% too narrow, by our tests."], "structure": {"cell": {"a": 8.365, "b": 9.813, "c": 5.121}, "sites": [["Ra", "2a", 0, 0, 0], ["Ge", "4d", 0, 0.3742, 0.4685], ["Ge", "8e", 0.2026, 0.3404, 0.9761], ["N", "4c", 0.2048, 0, 0.5495], ["N", "4d", 0, 0.3122, 0.127], ["N", "8e", 0.1833, 0.3037, 0.621]], "relaxed_in": "r²SCAN", "before_relaxation": {"source": "a guess, made by putting other elements into another crystal's structure, with its cell estimated from like compounds, by learned potentials and a fit to DFT's volumes", "space_group": "Imm2", "cell": {"a": 8.414, "b": 9.841, "c": 5.14}, "sites": [["Ra", "2a", 0, 0, 0], ["Ge", "4d", 0, 0.3728, 0.4902], ["Ge", "8e", 0.2013, 0.34, 0.9974], ["N", "4c", 0.2068, 0, 0.5683], ["N", "4d", 0, 0.3106, 0.1496], ["N", "8e", 0.1812, 0.3018, 0.644]]}}, "values": {"formation_energy_eV_per_atom": -0.344, "energy_above_hull_meV_per_atom": 0, "cohesive_energy_eV_per_atom": 4.55, "band_gap_eV": 3.37, "gap_is_direct": false, "least_direct_gap_eV": 3.76, "density_g_per_cm3": 6.11, "volume_Å3_per_atom": 14.01, "magnetic_order": "none", "formation_energy_with_spin_orbit_eV_per_atom": -0.343, "band_gap_with_spin_orbit_eV": 3.37, "least_direct_gap_with_spin_orbit_eV": 3.72, "dimensions_of_bonding": 3, "is_polar": true, "nearest_neighbours_Å": {"Ge–N": 1.79, "Ra–N": 2.87}, "neighbours": {"Ra": "10 N at 2.87 to 3.33 Å [4 more N at 3.87 Å]", "Ge1": "3 N at 1.85 Å and 1 Ge at 2.47 Å [GeN₃, with angles of 106 and 112°]", "Ge2": "4 N (1 at 1.79, 2 at 1.86 and 1 at 1.88 Å) [GeN₄ tetrahedron, angles 101 to 116°]", "N1": "2 Ge at 1.79 Å (122° apart) and 2 Ra at 2.87 and 3.29 Å", "N2": "3 Ge (1 at 1.85 and 2 at 1.88 Å) and 1 Ra at 3.13 Å", "N3": "3 Ge (1 at 1.85 and 2 at 1.86 Å) and 1 Ra at 3.33 Å"}, "shortest_distances_of_other_pairs_Å": {"Ra–Ge": 3.75}, "lowest_mixture_of_other_formulas": [{"formula": "RaGe7N10", "space_group": "Pc", "share_of_atoms": 0.9, "formation_energy_eV_per_atom": -0.287, "structure_is_by_analogy": true}, {"formula": "RaGeN2", "space_group": "Cmce", "share_of_atoms": 0.067, "formation_energy_eV_per_atom": -0.593, "structure_is_by_analogy": true}, {"formula": "Ge", "share_of_atoms": 0.033}], "energy_above_that_mixture_meV_per_atom": -46}, "notes_on_the_results": {"notes": ["Through its 10 N, Ra shares edges with 2 Ra and 8 Ge, and corners with 10 Ge. Through its 3 N, Ge1 shares corners with 3 Ra and 6 Ge (Ge–N–Ge 110 to 123°). Through its 4 N, Ge2 shares edges with 2 Ra, and corners with 1 Ra and 7 Ge (Ge–N–Ge 110 to 128°).", "The relaxed crystal is itself among the listed phases, one built by analogy with a form of BaSi₆N₈.", "No moments survive from a start with parallel spins.", "The band gap is indirect, from the zone-boundary point k = (0.5, 0.5, 0) to a point near k = (0, 0.48, 0). The least direct gap lies at a point near k = (0, 0.44, 0). Here k is in the reciprocal axes of the conventional cell."]}, "run_times": {"relaxation_and_ground_state": ["The learned potential PET-MAD, first guess at the structure, which DFT may not use (15 atoms): 19 s on 4 vCPUs (Intel Xeon).", "r²SCAN single point, 3 runs (15 atoms): from 9 s (32 k-points) to 74 s (45 k-points, spin-polarised) on 4 vCPUs, summing to 2.0 min.", "r²SCAN relaxation (15 atoms, 45 k-points, 7 steps): 2.4 min on 4 vCPUs (Intel Xeon).", "r²SCAN single point with band energies (15 atoms, 45 k-points, bands at 72 k-points): 21 s on 16 vCPUs (Intel Xeon).", "r²SCAN single point with band energies, 2 runs (15 atoms, 45 k-points): 31 s (bands at 10 k-points) and 48 s (bands at 28 k-points) on 4 vCPUs (Intel Xeon).", "r²SCAN+SOC single point with band energies (15 atoms, 32 k-points, bands at 13 k-points): 24 s on 16 vCPUs (AMD EPYC).", "Together these used 36 vCPU-minutes."]}}